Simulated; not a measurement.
{"formula": "C2H10Cl4CuN2", "space_group": "P2_1/c", "property": "magnetic ground state among collinear orders", "method": {"name": "r²SCAN+rVV10", "program": "dft", "known_error": "On insulators without a U in our tests, it told rightly whether a magnet has a net moment or is an antiferromagnet in 124 of 135, missed measured ordered moments by 0.4 μB on average, and gave an order to 9 of 22 that really have none. Its competing phases and elements may have used any of our builds. Put on one zero, their energies agreed within 0.13 meV per atom in nine of ten, but about one magnetic run in fifty ended in another state."}, "notes": ["The moments are spins alone, and a site's is that within a sphere whose radius is about 0.4 of its atom's shortest bond.", "A label such as Cl1 counts that element's sites, in the structure's order.", "r²SCAN binds monovalent Cu in halides too weakly against divalent Cu and the metal, by 0.3 to 0.5 eV for each Cu atom in our tests against measurement. So it makes the real CuCl, CuBr and CuI unstable, and halides with less Cu too stable.", "Without a U, the gap in r²SCAN+rVV10 of a compound with moments on an open d shell can be several times too narrow."], "caution": "Some of these results are doubtful; see the notes after them.", "structure": {"cell": {"a": 8.064, "b": 7.324, "c": 7.003, "beta": 88.11}, "sites": [["N", "4e", 0.2677, 0.023, 0.5004], ["H", "4e", 0.1779, 0.5467, 0.9269], ["H", "4e", 0.2398, 0.0127, 0.6446], ["H", "4e", 0.2611, 0.1602, 0.4658], ["H", "4e", 0.4324, 0.6973, 0.9994], ["H", "4e", 0.4501, 0.5522, 0.7968], ["Cu", "2a", 0, 0, 0], ["C", "4e", 0.4335, 0.5553, 0.952], ["Cl", "4e", 0.0345, 0.7132, 0.7358], ["Cl", "4e", 0.2836, 0.0395, 0.9725]], "relaxed_in": "r²SCAN+rVV10", "starting_structure": "a calculated one from the Materials Project"}, "values": {"magnetic_order": "antiferromagnetic", "kind_of_order_is_decided_in_this_method": true, "net_moment_μB_per_formula_unit": 0.0, "site_moments_μB": {"Cu": [0.58, -0.58], "Cl1": [0.08, -0.08], "Cl2": [0.08, -0.08]}, "list_of_orders": [{"order": "the ground state's order (spins opposed in none of the Cu–Cu pairs at 5.07 Å, none at 7.00 Å and all at 8.07 Å)", "energy_meV_per_magnetic_atom": -4.8}, {"order": "parallel spins", "energy_meV_per_magnetic_atom": 0}, {"order": "spins opposed in half of the Cu–Cu pairs at 5.07 Å, all at 7.00 Å and all at 8.07 Å", "energy_meV_per_magnetic_atom": 3.2}, {"order": "spins opposed in half of the Cu–Cu pairs at 5.07 Å, none at 7.00 Å and all at 8.07 Å", "energy_meV_per_magnetic_atom": 3.5}, {"order": "spins opposed in all of the Cu–Cu pairs at 5.07 Å, none at 7.00 Å and all at 8.07 Å", "energy_meV_per_magnetic_atom": 16.6}]}, "ground_state": {"method": "r²SCAN+rVV10", "program": "dft", "energy_above_hull_meV_per_atom": 54}, "notes_on_the_results": {"notes": ["By their coarse meshes of k-points, the list's energies can be several meV off.", "Spins are parallel out to 7.32 Å, and opposed in all of the Cu–Cu pairs at 8.06 Å and in all at 9.43 Å. The spins form alternating (100) layers, 8.1 Å apart. The pairs that Cl bridges at over 140° are Cu–Cl–Cu at 5.07 Å (166°), all parallel.", "This is the lowest state found from 11 collinear starts. The list's distances and energies, per Cu, are from rougher runs with fewer k-points, on the structure relaxed from parallel spins. With the two compared states relaxed and with the full k-points, this state lies 4.9 meV per Cu below parallel spins. The list leaves out further states, from +7.9 up."]}}